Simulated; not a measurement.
{"formula": "La2ScPt4Si3", "space_group": "P-4m2", "property": "plasma frequency and Fermi velocity", "method": {"name": "r²SCAN", "program": "The DFT code and BoltzTraP2 26.3.1", "known_error": "In our tests on 28 metals, its plasma frequencies missed the measured ones by 13% in the median and were mostly too high, most of all in the magnets Fe and FeSn, at 1.7 and 2.6 times the measured."}, "notes": ["BoltzTraP2 interpolated the bands from 276 irreducible k-points. The sums over the Fermi surface are at 300 K, without spin–orbit coupling. The plasma frequency is Drude's, unscreened. All electrons are taken to have one mean free path λ, which isn't calculated. Correlations that make electrons heavier are left out."], "values": {"plasma_frequency_eV": 3.47, "rms_fermi_velocity_1e5_m_per_s": 3.33, "resistivity_times_mean_free_path_1e-16_ohm_m2": 16.8, "lowest_plasma_frequency_eV": 2.52, "highest_plasma_frequency_eV": 3.86, "resistivity_times_mean_free_path_along_best_axis_1e-16_ohm_m2": 13.7, "resistivity_times_mean_free_path_along_worst_axis_1e-16_ohm_m2": 30.5}, "structure": {"cell": {"a": 4.314, "c": 10.329}, "sites": [["La", "2g", 0, 0.5, 0.2606], ["Sc", "1a", 0, 0, 0], ["Pt", "1c", 0.5, 0.5, 0.5], ["Pt", "1d", 0, 0, 0.5], ["Pt", "2g", 0, 0.5, 0.8558], ["Si", "1b", 0.5, 0.5, 0], ["Si", "2g", 0, 0.5, 0.6217]], "relaxed_in": "r²SCAN", "starting_structure": "a calculated one from the Alexandria database"}, "ground_state": {"method": "r²SCAN", "program": "dft", "energy_above_hull_meV_per_atom": 66, "magnetic_order": "none"}, "notes_on_the_results": {"notes": ["The plasma frequency is 3.86 eV in the ab plane and 2.52 along c, with a root mean square of 3.47. On their own k-mesh, these sums have 0.80 states per eV and atom at the Fermi level.", "The resistivity times λ is 13.7 × 10⁻¹⁶ Ω m² in the ab plane and 30.5 along c, with a harmonic mean of 16.8."]}, "run_times": {"this_property": ["r²SCAN single point with band energies (10 atoms, 256 k-points, bands at 50 k-points): 24 s on 4 vCPUs (AMD EPYC).", "r²SCAN single point with band energies, 4 runs (10 atoms, 256 k-points): from 11 s (bands at 126 k-points) to 30 s (bands at 320 k-points) on 16 vCPUs (AMD EPYC), summing to 86 s.", "BoltzTraP2, band interpolation and Boltzmann transport, 3 runs (10 atoms, 7 bands): from 3 s (50 irreducible k-points) to 4 s (276 irreducible k-points) on 4 vCPUs (AMD EPYC), summing to 10 s.", "Together these used 25 vCPU-minutes."]}}